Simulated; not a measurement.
{"formula": "Y2NiIrSi4", "space_group": "Amm2", "property": "Mössbauer parameters", "of": {"nucleus": "193Ir"}, "method": {"name": "r²SCAN", "program": "dft", "known_error": "These runs use's own PAW data, which differ from the ground state's."}, "notes": ["Spin–orbit coupling is left out, which can move the gradients at and beside Ir. In our tests it moved some heavy elements' by next to nothing, and Bi's in Bi₂Se₃ by over half."], "values": {"sites": {"Ir": {"isomer_shift_mm_per_s": 1.03, "quadrupole_splitting_mm_per_s": 0.54, "Vzz_1e21_V_per_m2": 3.25, "asymmetry": 0.68, "Vzz_axis": "along b"}}}, "structure": {"cell": {"a": 4.039, "b": 4.068, "c": 16.578}, "sites": [["Y", "2a", 0, 0, 0], ["Y", "2b", 0.5, 0, 0.2108], ["Ni", "2a", 0, 0, 0.778], ["Ir", "2b", 0.5, 0, 0.4241], ["Si", "2a", 0, 0, 0.3474], ["Si", "2a", 0, 0, 0.6434], ["Si", "2b", 0.5, 0, 0.5654], ["Si", "2b", 0.5, 0, 0.8474]], "relaxed_in": "r²SCAN", "starting_structure": "a calculated one from the Open Quantum Materials Database"}, "ground_state": {"method": "r²SCAN", "program": "dft", "energy_above_hull_meV_per_atom": 23, "magnetic_order": "none"}, "notes_on_the_results": {"notes": ["The parameters are for atoms at rest. Velocities are for the γ ray of 73 keV. The splitting has the sign of eQVzz, for the ground level's tabulated quadrupole moment Q of +751 mb (Stone, IAEA, INDC(NDS)-0833, 2021).", "At Ir, a coarser mesh of k-points changes the quadrupole splitting by 0.03 mm/s.", "By Löwdin's projections in the DFT code, Ir's d orbitals hold 8.18 electrons, and dxy + dx²−y² − (dxz + dyz)/2 − dz² is −0.01, with z along the axis of Vzz. These counts move charge from anions to cations, so they compare only between sites with like neighbours, and to about 0.03 electron. A positive imbalance makes Vzz more positive, but uneven p orbitals, which aren't counted, often outweigh it.", "The isomer shift is against Ir metal, from the density at the nucleus by a straight line that is fitted to the measured shifts of 7 sites. So few sites make the known error itself unsure, and five of them are complex ions, which we calculated in salts of our own choice."]}, "run_times": {"this_property": ["r²SCAN single point with electric field gradients (8 atoms, 2,940 k-points): 3.0 min on 4 vCPUs (Intel Xeon).", "r²SCAN single point with electric field gradients on a coarser k-mesh as a check (8 atoms, 1,440 k-points): 39 s on 4 vCPUs (Intel Xeon).", "r²SCAN single point (8 atoms, 630 k-points): 35 s on 4 vCPUs (AMD EPYC).", "Together these used 17 vCPU-minutes."]}}